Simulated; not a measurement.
{"material": "amorphous La₂Si₂O₇ on monolayer WSe₂", "family": "amorphous insulators on monolayer channels", "design": {"channel": "WSe2", "host": "Si", "guest": "La", "share": 0.5, "nitrogen": 0}, "what": "one cell of amorphous La₂Si₂O₇", "formula": "La18O63Si18", "method": "Quenched from the melt with the learned potential PET-MAD, which also gave the vibrations, and relaxed with its cell in r²SCAN (our DFT code). The gap with vibrations is from one snapshot, so its difference from the gap at rest is noisy. A gap is at Γ. It passes over one filled level for every 20 anions, and up to as many empty ones that are spread over fewer than ten atoms. The optical permittivity is from r²SCAN in VASP.", "check_against_measurements": {"summary": "This method failed its check, against 20 barriers for holes by photoemission on MoS₂ and WS₂ of one or more layers. A change of insulator was 1.31 eV off (root mean square), where 0.5 was allowed and predicting no change gives 1.28. The values were 1.0 eV off, and the worst, one each of TiO₂ and ZnO, 2.5 eV. Three changes of channel on silica were 0.95 eV off, against 0.57. Six conduction edges by internal photoemission were from 0.4 eV too low to 1.4 eV too high. These figures are from before hydrogen was tethered to the anions in the melt. The channel's gap, which the barrier for electrons subtracts, is unchecked, as are the density, the permittivity and the bonds.", "properties": {}}, "caveats": ["By our own rule, a cell is partly crystallised if its cations' strongest Bragg peak is over half a perfect crystal's. Glassy ones have 0.15 to 0.4 of it, and some lie between.", "The hybrid's gaps of these glasses can miss those of real films by about 2 eV either way. Silica's is 9.9 eV against a measured 8.9 (Afanas'ev and Stesmans, 2000)."], "quench_ps": 14.4, "partly_crystallised": false, "density_g_cm3": 4.508, "optical_permittivity_zz": 3.163, "gap_ev": {"r2scan": 4.47, "hse06": 5.564, "dielectric_dependent_pbe0": 6.93, "dielectric_dependent_pbe0_with_vibrations": 6.592}, "cations": {"La": {"anions_around": 7.111, "median_bond_angstrom": 2.497}, "Si": {"anions_around": 4.0, "median_bond_angstrom": 1.63}}, "largest_force_left_ev_angstrom": 0.035, "structure_from_learned_potential": {"lattice_angstrom": [[11.376, 0.0, 0.0], [0.0, 11.376, 0.0], [0.0, 0.0, 11.376]], "sites_fractional": [["O", 0.7782, 0.6702, 0.2765], ["Si", 0.9172, 0.9564, 0.8479], ["O", 0.1546, 0.3239, 0.729], ["O", 0.8153, 0.3438, 0.193], ["Si", 0.3551, 0.4971, 0.6082], ["Si", 0.2482, 0.6784, 0.7667], ["O", 0.2507, 0.5648, 0.6785], ["Si", 0.085, 0.5698, 0.4432], ["O", 0.9101, 0.3701, 0.7641], ["O", 0.5946, 0.3179, 0.2144], ["La", 0.6761, 0.116, 0.2654], ["O", 0.0864, 0.2576, 0.5176], ["O", 0.2962, 0.0865, 0.5834], ["O", 0.115, 0.0245, 0.074], ["O", 0.9875, 0.7616, 0.6381], ["La", 0.1567, 0.428, 0.1509], ["La", 0.3215, 0.7251, 0.3696], ["La", 0.1283, 0.7385, 0.0495], ["O", 0.6944, 0.2093, 0.0362], ["La", 0.5377, 0.4864, 0.8888], ["O", 0.6296, 0.723, 0.7788], ["O", 0.3611, 0.1312, 0.0547], ["Si", 0.6905, 0.3293, 0.109], ["La", 0.3236, 0.9918, 0.1941], ["O", 0.5881, 0.1965, 0.4421], ["O", 0.683, 0.4539, 0.0425], ["O", 0.4235, 0.7986, 0.1625], ["O", 0.925, 0.8232, 0.3837], ["O", 0.3492, 0.3403, 0.1648], ["Si", 0.1509, 0.3573, 0.5935], ["Si", 0.3469, 0.2704, 0.0372], ["O", 0.9365, 0.0945, 0.4269], ["La", 0.832, 0.5853, 0.0986], ["O", 0.8289, 0.6394, 0.8851], ["O", 0.182, 0.0896, 0.851], ["O", 0.9491, 0.5914, 0.4091], ["O", 0.0246, 0.2726, 0.2936], ["O", 0.7711, 0.5175, 0.6653], ["O", 0.6751, 0.0093, 0.655], ["Si", 0.8551, 0.7007, 0.3936], ["Si", 0.112, 0.7989, 0.5886], ["La", 0.838, 0.9468, 0.5586], ["La", 0.0368, 0.2399, 0.876], ["O", 0.3143, 0.9316, 0.4167], ["O", 0.8401, 0.9934, 0.965], ["O", 0.9108, 0.8094, 0.0916], ["Si", 0.6096, 0.282, 0.5543], ["O", 0.8874, 0.1209, 0.1892], ["La", 0.4612, 0.4023, 0.3331], ["Si", 0.9281, 0.2536, 0.1811], ["O", 0.5269, 0.223, 0.6573], ["O", 0.7276, 0.9344, 0.1655], ["O", 0.6809, 0.354, 0.8133], ["O", 0.2221, 0.7916, 0.6793], ["O", 0.2908, 0.3761, 0.5568], ["O", 0.1742, 0.5265, 0.3449], ["O", 0.5117, 0.6452, 0.0218], ["Si", 0.7764, 0.3829, 0.7126], ["La", 0.5999, 0.6232, 0.5809], ["O", 0.2888, 0.6105, 0.1097], ["O", 0.114, 0.932, 0.5355], ["O", 0.917, 0.07, 0.7665], ["La", 0.9657, 0.5773, 0.7385], ["O", 0.0764, 0.4788, 0.5573], ["O", 0.4709, 0.5983, 0.2546], ["O", 0.6968, 0.9628, 0.4155], ["O", 0.0258, 0.5686, 0.091], ["La", 0.9999, 0.952, 0.2478], ["Si", 0.7985, 0.8893, 0.0554], ["O", 0.3976, 0.5668, 0.4925], ["O", 0.5061, 0.7857, 0.4678], ["O", 0.0467, 0.908, 0.8879], ["O", 0.5061, 0.0055, 0.2823], ["O", 0.1725, 0.8328, 0.2311], ["Si", 0.4231, 0.6555, 0.1304], ["O", 0.1595, 0.0948, 0.3786], ["La", 0.3499, 0.1826, 0.7684], ["O", 0.1421, 0.6979, 0.4865], ["Si", 0.2243, 0.0144, 0.4869], ["O", 0.5836, 0.4134, 0.5035], ["O", 0.7038, 0.8108, 0.9756], ["O", 0.3731, 0.6955, 0.8266], ["O", 0.4848, 0.0323, 0.8276], ["O", 0.2182, 0.3085, 0.9826], ["Si", 0.043, 0.1824, 0.407], ["La", 0.6633, 0.137, 0.8165], ["Si", 0.748, 0.7504, 0.8494], ["La", 0.5185, 0.0042, 0.5215], ["O", 0.4405, 0.3129, 0.935], ["La", 0.47, 0.8464, 0.9122], ["O", 0.9978, 0.3023, 0.0689], ["O", 0.7614, 0.7188, 0.4987], ["O", 0.7453, 0.2831, 0.6103], ["O", 0.2681, 0.8938, 0.9647], ["O", 0.1348, 0.6545, 0.8488], ["La", 0.6135, 0.8132, 0.2979], ["O", 0.8356, 0.85, 0.7902], ["Si", 0.1607, 0.9868, 0.9451], ["O", 0.4629, 0.4837, 0.697]]}, "structure_after_r2scan": {"lattice_angstrom": [[11.557, -0.073, -0.415], [-0.073, 11.181, 0.024], [-0.415, 0.024, 11.458]], "sites_fractional": [["O", 0.7714, 0.6698, 0.2669], ["Si", 0.9119, 0.95, 0.8539], ["O", 0.1563, 0.3267, 0.734], ["O", 0.8169, 0.3357, 0.1843], ["Si", 0.3539, 0.4979, 0.6023], ["Si", 0.2531, 0.6818, 0.7637], ["O", 0.2604, 0.5748, 0.6688], ["Si", 0.0779, 0.5734, 0.4459], ["O", 0.9126, 0.378, 0.7743], ["O", 0.6014, 0.3069, 0.2049], ["La", 0.6869, 0.112, 0.2702], ["O", 0.0761, 0.2618, 0.5224], ["O", 0.3032, 0.0881, 0.5834], ["O", 0.1239, 0.0366, 0.0708], ["O", 0.9889, 0.7746, 0.632], ["La", 0.1569, 0.4205, 0.1629], ["La", 0.3135, 0.7209, 0.3652], ["La", 0.1275, 0.7332, 0.0455], ["O", 0.6893, 0.2059, 0.023], ["La", 0.5366, 0.4952, 0.8851], ["O", 0.6329, 0.6994, 0.7798], ["O", 0.3642, 0.134, 0.0464], ["Si", 0.6888, 0.3234, 0.1004], ["La", 0.3265, 0.9962, 0.1895], ["O", 0.5924, 0.2012, 0.44], ["O", 0.6787, 0.455, 0.0437], ["O", 0.4231, 0.8008, 0.1628], ["O", 0.9171, 0.8271, 0.3818], ["O", 0.3533, 0.3368, 0.1701], ["Si", 0.1465, 0.3621, 0.5997], ["Si", 0.3446, 0.2762, 0.0374], ["O", 0.9319, 0.0969, 0.4218], ["La", 0.839, 0.5768, 0.1044], ["O", 0.8367, 0.6292, 0.8945], ["O", 0.1837, 0.0862, 0.8464], ["O", 0.9424, 0.592, 0.4064], ["O", 0.0201, 0.276, 0.2924], ["O", 0.7753, 0.5212, 0.6621], ["O", 0.6775, 0.0014, 0.6526], ["Si", 0.8485, 0.701, 0.3879], ["Si", 0.1116, 0.8065, 0.5854], ["La", 0.8405, 0.9497, 0.5599], ["La", 0.0443, 0.2417, 0.8765], ["O", 0.31, 0.9391, 0.4105], ["O", 0.8334, 0.9862, 0.9629], ["O", 0.91, 0.8122, 0.1025], ["Si", 0.6122, 0.2807, 0.5587], ["O", 0.8913, 0.1104, 0.1818], ["La", 0.4849, 0.3982, 0.3255], ["Si", 0.9283, 0.2472, 0.1736], ["O", 0.5306, 0.2171, 0.6531], ["O", 0.7144, 0.9308, 0.1556], ["O", 0.6844, 0.3624, 0.8132], ["O", 0.22, 0.801, 0.6828], ["O", 0.2808, 0.3752, 0.5618], ["O", 0.16, 0.5287, 0.3503], ["O", 0.499, 0.641, 0.0282], ["Si", 0.7787, 0.3881, 0.7195], ["La", 0.6001, 0.6241, 0.579], ["O", 0.2867, 0.6087, 0.1279], ["O", 0.1172, 0.9385, 0.526], ["O", 0.9103, 0.0662, 0.7729], ["La", 0.963, 0.5889, 0.7379], ["O", 0.0728, 0.4863, 0.5633], ["O", 0.4812, 0.6015, 0.2608], ["O", 0.6982, 0.9645, 0.416], ["O", 0.0308, 0.5636, 0.0931], ["La", 0.0099, 0.9466, 0.2541], ["Si", 0.7944, 0.8855, 0.0585], ["O", 0.3941, 0.5605, 0.4847], ["O", 0.5024, 0.7877, 0.4624], ["O", 0.0428, 0.9054, 0.8965], ["O", 0.5088, 0.0096, 0.2812], ["O", 0.1728, 0.8299, 0.2254], ["Si", 0.4217, 0.6539, 0.1367], ["O", 0.1549, 0.106, 0.3812], ["La", 0.3547, 0.1769, 0.7695], ["O", 0.1374, 0.7053, 0.485], ["Si", 0.2268, 0.0201, 0.483], ["O", 0.5887, 0.4157, 0.5101], ["O", 0.7065, 0.796, 0.975], ["O", 0.378, 0.7029, 0.8282], ["O", 0.4916, 0.031, 0.8313], ["O", 0.2119, 0.3133, 0.992], ["Si", 0.0376, 0.1869, 0.4079], ["La", 0.6729, 0.1345, 0.8126], ["Si", 0.7501, 0.7361, 0.8537], ["La", 0.5202, 0.0053, 0.515], ["O", 0.4266, 0.3282, 0.9366], ["La", 0.4679, 0.8525, 0.9288], ["O", 0.9951, 0.2987, 0.0668], ["O", 0.7558, 0.7163, 0.4861], ["O", 0.7469, 0.2799, 0.6215], ["O", 0.2666, 0.8938, 0.972], ["O", 0.1455, 0.6504, 0.8423], ["La", 0.6102, 0.8093, 0.2983], ["O", 0.836, 0.8357, 0.7933], ["Si", 0.1618, 0.9892, 0.9465], ["O", 0.4652, 0.4827, 0.6913]]}, "run_times": ["r²SCAN and HSE06 on the channel in our DFT code, 2 runs (3 to 12 atoms): 24 to 45 s each on 16 vCPUs (AMD EPYC, Intel Xeon).", "melt, quench and vibrations of the glass with PET-MAD, 6 runs (99 atoms): 2,179 to 2,580 s each on 4 vCPUs (AMD EPYC).", "r²SCAN relaxation of the glass in our DFT code, 6 runs (99 atoms): 121 to 336 s each on 16 vCPUs (AMD EPYC, Intel Xeon).", "levels of the glass in our DFT code, once with HSE06 and twice with dielectric-dependent PBE0, 6 runs (99 atoms): 197 to 767 s each on 16 vCPUs (AMD EPYC, Intel Xeon).", "melt and quench of the film with PET-MAD, 16 runs (133 atoms): 1,903 to 3,085 s each on 4 vCPUs (AMD EPYC).", "relaxation of the sheet on the film with PET-MAD and D3, 16 runs (169 atoms): 377 to 664 s each on 4 vCPUs (AMD EPYC).", "r²SCAN+rVV10 relaxation of the stack in our DFT code, 16 runs (169 atoms): 89 to 166 s each on 16 vCPUs (AMD EPYC, Intel Xeon)."]}